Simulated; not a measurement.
{"formula": "Ta5Nb", "space_group": "Cmmm", "property": "electric field gradients and quadrupole couplings", "method": {"name": "r²SCAN", "program": "dft", "known_error": "In our tests on 74 crystals, 83 quadrupole couplings of various elements lay typically 10% from the measured ones, and within 25% four times in five, though small ones can be far off."}, "notes": ["The gradients are for atoms at rest. Vzz is the tensor's principal value of largest size. A coupling is the size of eQVzz/h, for the isotope's tabulated quadrupole moment Q (Stone, IAEA, INDC(NDS)-0833, 2021). A site's number counts its element's sites in the structure's order.", "Spin–orbit coupling is left out, which can move the gradients at and beside Ta. In our tests it moved some heavy elements' by next to nothing, and Bi's in Bi₂Se₃ by over half."], "caution": "Some of these results are doubtful; see the notes after them.", "values": {"sites": {"Ta1": {"Vzz_1e21_V_per_m2": -4.72, "asymmetry": 0.14, "isotope": "181Ta", "quadrupole_coupling_size_MHz": 362, "highest_NQR_line_MHz": 77.3}, "Ta2": {"Vzz_1e21_V_per_m2": 2.48, "asymmetry": 0.12, "isotope": "181Ta", "quadrupole_coupling_size_MHz": 190, "highest_NQR_line_MHz": 40.7}, "Ta3": {"Vzz_1e21_V_per_m2": null}, "Nb": {"Vzz_1e21_V_per_m2": -0.4, "asymmetry": 0.18, "Vzz_axis": "along a", "isotope": "93Nb", "quadrupole_coupling_size_MHz": 3.07, "highest_NQR_line_MHz": 0.511}}}, "structure": {"cell": {"a": 4.673, "b": 14.044, "c": 3.301}, "sites": [["Ta", "2a", 0, 0, 0], ["Ta", "4i", 0, 0.3356, 0], ["Ta", "4j", 0, 0.1692, 0.5], ["Nb", "2c", 0.5, 0, 0.5]], "relaxed_in": "r²SCAN", "starting_structure": "a calculated one from the Alexandria database"}, "ground_state": {"method": "r²SCAN", "program": "dft", "energy_above_hull_meV_per_atom": 8, "magnetic_order": "none"}, "notes_on_the_results": {"notes": ["In 10²¹ V/m², Vzz comes out as −0.35 (asymmetry 0.42) at Ta3. That isn't given as a value, since it changes much with the k-points.", "At Nb, a coarser mesh of k-points changes the gradient by 11%.", "By Löwdin's projections, Nb's d orbitals hold 4.46 electrons, and dxy + dx²−y² − (dxz + dyz)/2 − dz² is +0.03, with z along the axis of Vzz. These counts move charge from anions to cations, so they compare only between sites with like neighbours, and to about 0.03 electron. A positive imbalance makes Vzz more positive, but uneven p orbitals, which aren't counted, often outweigh it.", "At Ta1 and Ta2, a coarser mesh of k-points may change the gradient by up to a quarter, or by 0.04 × 10²¹ V/m² where it is small."]}, "run_times": {"this_property": ["r²SCAN single point with electric field gradients (6 atoms, 3,900 k-points): 18 s on 16 vCPUs (Intel Xeon).", "r²SCAN single point with electric field gradients (6 atoms, 1,800 k-points): 36 s on 4 vCPUs (Intel Xeon).", "r²SCAN single point (6 atoms, 864 k-points): 29 s on 4 vCPUs (Intel Xeon).", "Together these used 9.1 vCPU-minutes."]}}